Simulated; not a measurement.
{"formula": "Sc2Rh3In", "space_group": "P-3m1", "property": "Bader charges", "method": {"name": "r²SCAN, with Bader's analysis of the density", "program": "our DFT code", "known_error": "In our tests on over 100 crystals, our DFT code's and VASP's mean charges of an element differed by 0.01 e in the median, and by about 0.3 e at most, in perchlorates, where our DFT code's match a calculation with all the electrons."}, "notes": ["Sites are numbered by element in the order of the structure's list, and are given only where an element's atoms differ by 0.05 e or more.", "A Bader charge is not an oxidation state: in a salt it's usually smaller, and in an alloy it also counts how the atoms share the space.", "Our own script averages the atoms' charges, and gives any maximum of the density on a bond between two like atoms of a non-metal or metalloid to those atoms.", "Electrons between the atoms, as in an electride, count as an atom's unless the density has a maximum there."], "structure": {"cell": {"a": 4.53, "c": 11.069}, "sites": [["Sc", "1a", 0, 0, 0], ["Sc", "1b", 0, 0, 0.5], ["Sc", "2d", "1/3", "2/3", 0.1722], ["Rh", "2c", 0, 0, 0.2467], ["Rh", "2d", "1/3", "2/3", 0.4183], ["Rh", "2d", "1/3", "2/3", 0.9196], ["In", "2d", "1/3", "2/3", 0.6673]], "relaxed_in": "r²SCAN", "starting_structure": "a calculated one from the Alexandria database"}, "values": {"mean_charges_e": {"Sc": 1.59, "Rh": -1.2, "In": 0.4}, "charges_of_unlike_sites_e": {"Rh1": -1.19, "Rh2": -1.04, "Rh3": -1.35}, "mean_basin_volumes_Å3": {"Sc": 9.9, "Rh": 20.8, "In": 16.1}}, "ground_state": {"method": "r²SCAN", "program": "our DFT code", "energy_above_hull_meV_per_atom": 8, "magnetic_order": "none"}, "run_times": {"this_property": ["Our DFT code, r²SCAN single point with Bader charges (12 atoms, 605 k-points): 34 s on 4 vCPUs (AMD EPYC)."]}}